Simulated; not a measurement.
{"formula": "AgZn2BO4", "space_group": "I-42m", "property": "refractive index and optical absorption", "method": {"name": "r²SCAN by independent particles, moved to HSE06's gap, without excitons, local fields, phonons or spin–orbit coupling", "program": "dft", "known_error": "In our tests on 54 crystals with direct gaps over 1.2 eV, it missed the refractive index measured below the gap by 3% on average, while Abbe numbers were about a quarter too high, and absorption near the edge was often only half the measured."}, "notes": ["The onsets share the error of HSE06's gap. In our tests on 80 compounds of Cu or Ag, HSE06 missed the measured gap by 0.35 eV on average, and was usually too narrow.", "The remaining notes are on the crystal's structure and ground state.", "r²SCAN puts Cu's and Ag's filled d levels too high, so such a compound's gap is typically 0.8 to 1.5 eV too narrow, and can close."], "caution": "Some of these results are doubtful; see the notes after them.", "structure": {"cell": {"a": 4.756, "c": 7.341}, "sites": [["Ag", "2a", 0, 0, 0], ["Zn", "4d", 0, 0.5, 0.25], ["B", "2b", 0, 0, 0.5], ["O", "8i", 0.1784, 0.1784, 0.3807]], "relaxed_in": "r²SCAN", "starting_structure": "a calculated one from the Alexandria database"}, "values": {"refractive_index_at_long_wavelengths": 1.97, "electronic_permittivity": 3.88, "refractive_index_at_589_nm": 2.02, "refractive_index_at_589_nm_by_polarisation": {"across c": 2.04, "along c": 2.0}, "birefringence_at_long_wavelengths": 0.035, "birefringence_at_589_nm": 0.04, "abbe_number": null, "onset_of_direct_absorption_at_1_per_μm_eV": 3.13, "onset_above_band_gap_eV": 1.01, "onset_of_direct_absorption_at_10_per_μm_eV": 4.32, "direct_absorption_at_589_nm_per_μm": 0, "efficiency_of_an_ideal_solar_cell_0.5_μm_thick_by_direct_absorption_percent": 1.9}, "ground_state": {"method": "r²SCAN", "program": "dft", "energy_above_hull_meV_per_atom": 45, "magnetic_order": "none"}, "notes_on_the_results": {"notes": ["Every transition is moved up by 1.27 eV, which makes the least direct gap 3.11 eV, as in HSE06. The band gap in HSE06 is 2.13 eV, and without phonons nothing is absorbed between the two.", "The transition across r²SCAN's least direct gap, at Γ, is weak: its Kane energy 2|p|²/m is 0.88 eV, as a mean over polarisations (0.00 across c and 2.7 along c). The first transition at that point whose mean Kane energy is 1 eV or more lies 0.40 eV higher.", "Some polarisation reaches 1 per μm at 3.11 eV, and at 3.25 eV all of them do, a spread of 0.14 eV. By axis, it is first reached at 3.25 eV across c and 3.11 eV along c.", "Up to 10 eV, the mean ε₂, smoothed, has a peak of 1.9 at 6.7 eV.", "The mean index rises by 0.0462 from 656 to 486 nm, for an Abbe number of 22.1, which doesn't count, since with phonons the crystal would absorb some of that light across its indirect gap.", "Sunlight (AM1.5G) offers 12.0 mA/cm² above the band gap of 2.13 eV, of which a film 500 nm thick on a mirror, with no reflection at its front, absorbs 1.2 by direct transitions. With only the radiative loss of a perfect absorber with that gap, a film's efficiency would be 1.9%. With so indirect a gap a real film also absorbs with a phonon's help, as silicon does, and could be far more efficient."]}, "run_times": {"this_property": ["HSE06 single point with band energies (8 atoms, 6×6×6 k-mesh, bands at 1 k-point): 16 s on 16 vCPUs (AMD EPYC).", "r²SCAN single point with independent-particle optics, 2 runs (8 atoms, 432 k-points): 10 s (1 k-point for the optics, 12 empty bands) and 53 s (21 empty bands) on 4 vCPUs (AMD EPYC).", "Together these used 8.5 vCPU-minutes."]}}